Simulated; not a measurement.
{"formula": "AgIn0.25Ga0.75Te2", "space_group": "I-42d", "property": "random alloy", "of": {"alloy": "AgIn1-xGaxTe2", "x": 0.75}, "method": {"name": "r²SCAN+rVV10 on a special quasirandom cell of 80 atoms, at 0 K and without the entropy of mixing; the gap is HSE06's without spin–orbit coupling, self-consistent on one k-point, plus what a dense mesh adds in the end members, and with degenerate band edges averaged", "program": "The DFT code, and icet 4.0 for the arrangement", "known_error": "In our tests on 14 alloys of tetrahedral semiconductors, the gap (with spin–orbit coupling, where that was calculated) was on average 0.2 eV narrower than the measured one (mostly at low temperature); outside the nitrides the bowing was on average 0.1 eV off, and usually too small; and six alloys' interaction parameters lay on average 0.03 eV from those fitted to phase diagrams, usually above."}, "notes": ["The gap with spin–orbit coupling is HSE06's, less the 0.18 eV that the coupling takes from the end members' gaps in r²SCAN+rVV10, in proportion.", "The distances are means over each shared site's 4 nearest atoms.", "The formation energy is relative to fcc Ag, α-Ga, fcc In and trigonal Te."], "structure": {"cell": {"a": 6.362, "c": 12.232}, "sites": [["Ag", "4a", 0, 0, 0], [{"In": 0.25, "Ga": 0.75}, "4b", 0, 0, 0.5], ["Te", "8d", 0.2626, 0.25, 0.125]], "relaxed_in": "r²SCAN+rVV10", "starting_structure": "one between the relaxed AgInTe2 and AgGaTe2, both begun in the structure of AgInTe2, which is a measured one from the Crystallography Open Database"}, "values": {"band_gap_eV": 1.16, "band_gap_with_spin_orbit_eV": 0.98, "gap_type": "direct", "valence_top_at": "Γ", "conduction_bottom_at": "Γ", "bowing_at_this_x_eV": 0.13, "end_members_gaps_in_this_structure_eV": {"AgInTe2": 0.99, "AgGaTe2": 1.25}, "mixing_energy_meV_per_atom": 2.5, "interaction_parameter_eV_per_shared_site": 0.053, "formation_energy_eV_per_atom": -0.305, "density_g_per_cm3": 5.96, "volume_Å3_per_atom": 30.94, "volume_above_vegards_law_percent": 0.0, "mean_nearest_neighbour_distances_Å": {"In–Te": 2.79, "Ga–Te": 2.64}}, "ground_state": {"method": "r²SCAN+rVV10", "program": "dft", "energy_above_hull_meV_per_atom": 3}, "notes_on_the_results": {"notes": ["The structure is the supercell's average, in AgInTe2's symmetry, and the atoms lie up to 0.23 Å from its sites. A learned potential took the relaxation's first steps, and DFT finished it."]}, "run_times": {"this_property": ["r²SCAN+rVV10 single point, 4 runs (8 atoms): from 6 s (32 k-points, spin-polarised) to 13 s (128 k-points) on 4 vCPUs, summing to 37 s.", "r²SCAN+rVV10 relaxation (8 atoms, 75 k-points, 4 steps): 10 s on 4 vCPUs (AMD EPYC 9R45).", "r²SCAN+rVV10 single point with band energies, 2 runs (8 atoms, 5×5×5 k-mesh): 11 s (bands at 3 k-points) and 65 s (bands at 61 k-points) on 4 vCPUs.", "r²SCAN+rVV10+SOC single point with band energies, 2 runs (8 atoms, 75 k-points): 10 s (bands at 9 k-points) and 49 s (with a search for the band edges over many further k-points) on 16 vCPUs.", "The learned potential PET-MAD, first guess at the structure, which DFT may not use (8 atoms): 14 s on 4 vCPUs (AMD EPYC).", "r²SCAN+rVV10 single point, 5 runs (8 atoms): from 9 s (147 k-points) to 17 s (80 k-points) on 4 vCPUs (AMD EPYC), summing to 66 s.", "r²SCAN+rVV10 relaxation (8 atoms, 75 k-points, 5 steps): 14 s on 4 vCPUs (AMD EPYC).", "r²SCAN+rVV10 relaxation (80 atoms, 2×2×2 k-mesh, 5 steps): 2.0 min on 16 vCPUs (AMD EPYC).", "r²SCAN+rVV10 single point with band energies, 4 runs (8 atoms): from 7 s (10 k-points, bands at 2 k-points) to 22 s (5×5×5 k-mesh, bands at 61 k-points) on 4 vCPUs (AMD EPYC), summing to 45 s.", "r²SCAN+rVV10 single point with band energies (80 atoms, 1 k-point, bands at 1 k-point): 27 s on 16 vCPUs (AMD EPYC).", "The learned potential PET-MAD, relaxations of the shaken end members, with the choice of their supercell (80 atoms): 46 s on 4 vCPUs (AMD EPYC).", "HSE06 single point with band energies, 4 runs (8 atoms, bands at 2 k-points): from 20 s (75 k-points) to 22 s (10 k-points) on 16 vCPUs (AMD EPYC), summing to 85 s.", "icet and the learned potential PET-MAD, search for a special quasirandom structure, and its relaxation to start DFT from (80 atoms): 47 s on 4 vCPUs (AMD EPYC).", "r²SCAN+rVV10+SOC single point with band energies, 2 runs (8 atoms, 10 k-points, bands at 2 k-points): 21 to 22 s each on 4 vCPUs (AMD EPYC).", "HSE06 single point with unfolded bands (80 atoms, 1 k-point, bands at 1 k-point): 23 min on 32 vCPUs (AMD EPYC).", "Together these used 14 vCPU-hours.", "Of these, the runs added for a random alloy's supercell (methods run: r²SCAN+rVV10, a learned potential, HSE06, r²SCAN+rVV10+SOC) used 14 vCPU-hours.", "A calculation may also rest on runs that weren't added for it.", "Its runs, timed or not, include those on its pure end members."]}}